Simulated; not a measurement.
{"formula": "Fe5NiPt6", "space_group": "Cmmm", "property": "relaxed structure and formation energy", "method": {"name": "r²SCAN", "program": "our DFT code", "known_error": "On magnetic metals in our tests, it missed measured formation enthalpies by 0.08 eV per atom and volumes by 2% on average. Its competing phases and elements may have used any of our builds. Put on one zero, their energies agreed within 0.13 meV per atom in nine of ten, but about one magnetic run in fifty ended in another state."}, "notes": ["A learned potential took the relaxation's first steps, and DFT finished it. No distortion of lower symmetry was looked for, except any that an order of spins or orbitals brings, so the crystal may be unstable against one.", "The values with spin–orbit coupling rest on a further run, with no atom moved and the spins started along c. All the others leave it out. In our tests on six compounds, our DFT code and VASP differed by 0.01 eV per atom on average in the coupling's effect on the formation energy.", "The hull is built from a list of measured and predicted phases of these elements, in the same method. Most of those were relaxed by a learned potential and then loosely by DFT, which in a few left the potential's cell as it was.", "In our tests the cohesive energies of 22 transition metals missed by 0.4 eV per atom on average, and a compound carries its elements' errors in proportion.", "The states at the Fermi level are averaged over about 0.1 eV.", "A label such as Fe1 counts that element's sites, in the structure's order.", "The formation energy is relative to ferromagnetic bcc Fe, ferromagnetic fcc Ni and fcc Pt.", "Our list of phases has no other structure of this formula, so none was compared.", "r²SCAN puts the magnetic metals Cr, Fe and Co too low in energy beside many of their compounds, so one that has been made can seem unstable, most of all where that element is among its competing phases. In our tests, the formation energies of CoSb, Co₂P, Zr₂Co, HfCo₂, FeGe, FeSi and Cr₃Si lay about 0.1 to 0.2 eV per atom above measured ones, but those of Pt's alloys with Cr or Fe (CrPt₃, FePt, FePt₃ and Fe₃Pt) lay about as far below.", "r²SCAN can give a metal moments that are too large, or that the real one lacks, and can choose the wrong order."], "values": {"formation_energy_eV_per_atom": -0.328, "energy_above_hull_meV_per_atom": 1, "cohesive_energy_eV_per_atom": 5.5, "band_gap_eV": 0.0, "states_at_fermi_level_per_eV_per_atom": 0.46, "unenhanced_sommerfeld_coefficient_mJ_per_K2_per_mol_of_atoms": 1.08, "density_g_per_cm3": 15.11, "volume_Å3_per_atom": 13.82, "magnetic_order": "ferromagnetic", "kind_of_order_is_decided_in_this_method": true, "net_moment_μB_per_formula_unit": 19.62, "formation_energy_with_spin_orbit_eV_per_atom": -0.314, "band_gap_with_spin_orbit_eV": 0.0, "states_at_fermi_level_with_spin_orbit_per_eV_per_atom": 0.5, "dimensions_of_bonding": 3, "is_polar": false, "nearest_neighbours_Å": {"Fe–Pt": 2.62, "Ni–Pt": 2.63, "Fe–Fe": 2.64}, "neighbours": {"Fe1": "8 Pt (4 at 2.65 and 4 at 2.71 Å) and 4 Fe at 2.79 Å [cuboctahedron]", "Fe2": "4 Fe (2 at 2.64 and 2 at 2.79 Å) and 8 Pt (2 at 2.66 and 6 at 2.71 Å) [cuboctahedron]", "Fe3": "8 Pt (2 at 2.62, 4 at 2.63 and 2 at 2.71 Å), 2 Ni at 2.67 Å and 2 Fe at 2.88 Å [cuboctahedron]", "Ni": "8 Pt (4 at 2.63 and 4 at 2.69 Å) and 4 Fe at 2.67 Å [cuboctahedron]", "Pt1": "6 Fe (2 at 2.62, 2 at 2.65 and 2 at 2.71 Å), 2 Ni at 2.69 Å and 4 Pt at 2.74 Å [cuboctahedron]", "Pt2": "1 Ni at 2.63 Å, 7 Fe (2 at 2.63, 1 at 2.66 and 4 at 2.71 Å) and 4 Pt (2 at 2.74 and 2 at 2.75 Å) [cuboctahedron]"}, "shortest_distances_of_other_pairs_Å": {"Ni–Ni": 3.88}, "lowest_mixture_of_other_formulas": [{"formula": "FePt", "space_group": "P4/mmm", "share_of_atoms": 0.667, "formation_energy_eV_per_atom": -0.341, "structure_is_from": "the Materials Project"}, {"formula": "FeNiPt2", "space_group": "P4/mmm", "share_of_atoms": 0.333, "formation_energy_eV_per_atom": -0.305, "structure_is_from": "the Materials Project"}], "energy_above_that_mixture_meV_per_atom": 1}, "structure": {"cell": {"a": 3.876, "b": 11.632, "c": 7.356}, "sites": [["Fe", "2a", 0, 0, 0], ["Fe", "4i", 0, 0.3273, 0], ["Fe", "4j", 0, 0.3417, 0.5], ["Ni", "2d", 0, 0, 0.5], ["Pt", "4l", 0, 0.5, 0.2464], ["Pt", "8n", 0, 0.1664, 0.2579]], "relaxed_in": "r²SCAN", "before_relaxation": {"source": "a calculated one from the Alexandria database", "space_group": "Cmmm", "cell": {"a": 3.883, "b": 11.613, "c": 7.464}, "sites": [["Fe", "2a", 0, 0, 0], ["Fe", "4i", 0, 0.3292, 0], ["Fe", "4j", 0, 0.3383, 0.5], ["Ni", "2d", 0, 0, 0.5], ["Pt", "4l", 0, 0.5, 0.247], ["Pt", "8n", 0, 0.1664, 0.2535]]}}, "notes_on_the_results": {"notes": ["The relaxed crystal is itself among the listed phases, one from Alexandria."]}, "run_times": {"relaxation_and_ground_state": ["The learned potential PET-OMat, first guess at the structure, which DFT may not use (12 atoms): 14 s on 4 vCPUs (AMD EPYC).", "Our DFT code, r²SCAN single point, 2 runs (12 atoms): 13 s (48 k-points, spin-polarised) and 18 s (300 k-points, light settings) on 4 vCPUs (AMD EPYC).", "Our DFT code, r²SCAN single point, 32 runs (spin-polarised): from 9 s (12 atoms, 300 k-points, light settings) to 73 s (48 atoms, 72 k-points, light settings) on 16 vCPUs (AMD EPYC), summing to 17 min.", "Our DFT code, r²SCAN relaxation, 3 runs (spin-polarised): from 24 s (12 atoms, 240 k-points, 5 steps) to 71 s (24 atoms, 180 k-points, 4 steps) on 16 vCPUs (AMD EPYC), summing to 2.3 min.", "Our DFT code, r²SCAN single point with band energies (12 atoms, 540 k-points, bands at 204 k-points, spin-polarised): 41 s on 16 vCPUs (AMD EPYC).", "Our DFT code, r²SCAN single point with density of states (12 atoms, 108 k-points, 864-point k-mesh for the density of states, spin-polarised): 21 s on 16 vCPUs (AMD EPYC).", "Our DFT code, r²SCAN+SOC single point with density of states (12 atoms, 108 k-points, 864-point k-mesh for the density of states): 60 s on 16 vCPUs (AMD EPYC).", "Together these used 5.7 vCPU-hours."]}}